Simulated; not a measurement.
{"formula": "Mg2PdPt6", "space_group": "P4_2/mnm", "property": "plasma frequency and Fermi velocity", "method": {"name": "r²SCAN", "program": "The DFT code and BoltzTraP2 26.3.1", "known_error": "In our tests on 28 metals, its plasma frequencies missed the measured ones by 13% in the median and were mostly too high, most of all in the magnets Fe and FeSn, at 1.7 and 2.6 times the measured."}, "notes": ["BoltzTraP2 interpolated the bands from 210 irreducible k-points. The sums over the Fermi surface are at 300 K, without spin–orbit coupling. The plasma frequency is Drude's, unscreened. All electrons are taken to have one mean free path λ, which isn't calculated. Correlations that make electrons heavier are left out."], "values": {"plasma_frequency_eV": 2.98, "rms_fermi_velocity_1e5_m_per_s": 3.26, "resistivity_times_mean_free_path_1e-16_ohm_m2": 20.3, "lowest_plasma_frequency_eV": 2.86, "highest_plasma_frequency_eV": 3.03, "resistivity_times_mean_free_path_along_best_axis_1e-16_ohm_m2": 18.9, "resistivity_times_mean_free_path_along_worst_axis_1e-16_ohm_m2": 21.0}, "structure": {"cell": {"a": 8.382, "c": 3.919}, "sites": [["Mg", "4f", 0.3402, 0.3402, 0], ["Pd", "2a", 0, 0, 0], ["Pt", "4g", 0.3276, 0.6724, 0], ["Pt", "8i", 0.0119, 0.3337, 0]], "relaxed_in": "r²SCAN", "starting_structure": "a calculated one from the Alexandria database"}, "ground_state": {"method": "r²SCAN", "program": "dft", "energy_above_hull_meV_per_atom": 49, "magnetic_order": "none"}, "notes_on_the_results": {"notes": ["The plasma frequency is 3.03 eV in the ab plane and 2.86 along c, with a root mean square of 2.98. On their own k-mesh, these sums have 0.49 states per eV and atom at the Fermi level.", "The resistivity times λ is 21.0 × 10⁻¹⁶ Ω m² in the ab plane and 18.9 along c, with a harmonic mean of 20.3."]}, "run_times": {"this_property": ["r²SCAN single point with band energies, 5 runs (18 atoms, 160 k-points): from 20 s (bands at 42 k-points) to 72 s (bands at 320 k-points) on 16 vCPUs (Intel Xeon), summing to 3.5 min.", "BoltzTraP2, band interpolation and Boltzmann transport, 3 runs (18 atoms): from 3 s (14 bands, 42 irreducible k-points) to 4 s (13 bands, 210 irreducible k-points) on 4 vCPUs (Intel Xeon), summing to 10 s.", "Together these used 57 vCPU-minutes."]}}